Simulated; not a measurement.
{"formula": "Ti3PdZn4", "space_group": "P4/mmm", "property": "Bader charges", "method": {"name": "r²SCAN, with Bader's analysis of the density", "program": "our DFT code", "known_error": "In our tests on over 100 crystals, our DFT code's and VASP's mean charges of an element differed by 0.01 e in the median, and by about 0.3 e at most, in perchlorates, where our DFT code's match a calculation with all the electrons."}, "notes": ["Sites are numbered by element in the order of the structure's list, and are given only where an element's atoms differ by 0.05 e or more.", "A Bader charge is not an oxidation state: in a salt it's usually smaller, and in an alloy it also counts how the atoms share the space.", "Our own script averages the atoms' charges, and gives any maximum of the density on a bond between two like atoms of a non-metal or metalloid to those atoms.", "Electrons between the atoms, as in an electride, count as an atom's unless the density has a maximum there.", "The remaining notes are on the crystal's structure and ground state.", "r²SCAN can give a metal moments that are too large, or that the real one lacks, and can choose the wrong order."], "caution": "The crystal's structure or ground state is in some doubt; see the notes after the results.", "values": {"mean_charges_e": {"Ti": 1.1, "Pd": -0.64, "Zn": -0.66}, "charges_of_unlike_sites_e": {"Zn1": -1.07, "Zn2": -0.25}, "mean_basin_volumes_Å3": {"Ti": 12.1, "Pd": 17.4, "Zn": 16.6}}, "structure": {"cell": {"a": 3.099, "c": 12.523}, "sites": [["Ti", "1a", 0, 0, 0], ["Ti", "2g", 0, 0, 0.2543], ["Pd", "1b", 0, 0, 0.5], ["Zn", "2h", 0.5, 0.5, 0.1249], ["Zn", "2h", 0.5, 0.5, 0.3865]], "relaxed_in": "r²SCAN", "starting_structure": "a calculated one from the Alexandria database"}, "ground_state": {"method": "r²SCAN", "program": "our DFT code", "energy_above_hull_meV_per_atom": 71, "magnetic_order": "antiferromagnetic", "kind_of_order_is_decided_in_this_method": false}, "notes_on_the_results": {"notes": ["The remaining notes are on the crystal's structure and ground state.", "Started from a learned potential's guess instead, DFT relaxes the crystal into another form, with space group P4/mmm and 15.07 Å³ per atom, which is 15 meV per atom lower, and which the energy above the hull doesn't count."]}, "run_times": {"this_property": ["Our DFT code, r²SCAN single point with Bader charges (16 atoms, 392 k-points, spin-polarised): 72 s on 16 vCPUs (AMD EPYC)."]}}